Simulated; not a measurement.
{"formula": "FrTiVF6", "space_group": "Imma", "property": "a calculation that gave no result", "of": {"calculation": "magnetocrystalline anisotropy", "settings": {"functional": "r2SCAN", "self-consistent": false}}, "method": {"name": "magnetocrystalline anisotropy, for the crystal as relaxed in r²SCAN+U (U = 1.4 eV on Ti and 1 eV on V)", "program": "dft"}, "notes": ["The remaining notes are on the crystal's structure and ground state.", "Nearly all the compounds of Fr from which the hull is built are copies of like elements' compounds, so a missing competing phase is likelier than usual.", "In our tests on five chlorides and bromides, the gap in r²SCAN with a U was up to 1.5 eV too narrow. We have tested no fluoride, whose gap may be several eV too narrow.", "r²SCAN+U can choose the wrong magnetic order, or give one to a crystal that really has none."], "structure": {"cell": {"a": 7.581, "b": 7.526, "c": 10.549}, "sites": [["Fr", "4e", 0, 0.25, 0.6203], ["Ti", "4a", 0, 0, 0], ["V", "4c", 0.25, 0.25, 0.25], ["F", "4e", 0, 0.25, 0.3252], ["F", "4e", 0, 0.25, 0.9311], ["F", "16j", 0.1892, 0.0495, 0.1216]], "relaxed_in": "r²SCAN+U (U = 1.4 eV on Ti and 1 eV on V)", "starting_structure": "a guess, made by putting other elements into another crystal's structure, with its cell estimated from like compounds, by learned potentials and a fit to DFT's volumes"}, "ground_state": {"method": "r²SCAN+U", "program": "dft", "energy_above_hull_meV_per_atom": 0, "magnetic_order": "ferromagnetic"}, "notes_on_the_results": {"notes": ["The anisotropy is not settled, since the spins' response to spin–orbit coupling comes out unstable. An unstable response may be the method's fault, or the calculated collinear order may be no minimum."]}, "run_times": {"this_calculation": ["r²SCAN single point with force-theorem magnetic anisotropy, stopped by an error, 3 runs (18 atoms, 4×4×4 k-mesh, spin-polarised): 52 to 85 s each on 16 vCPUs (Intel Xeon), summing to 3.5 min."]}}